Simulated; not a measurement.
{"series": "Ions by the loss of I from SeIₙ, in the gas", "what_changes": "the number of I ligands, n", "about": "These values are gathered from the members' own records, and the series may have further members that aren't given here. A pair of members is compared in the methods that have both. The methods disagree on it if two put it in opposite orders, each by more than any stated margin, and it's otherwise too close to tell if one is within that margin. Signs are counted likewise. A percentage is null where the mean size is within the margin. Agreement between methods doesn't show that they're right.", "quantities": [{"quantity": "the threshold at 0 K of dissociative attachment, with the electron on what is lost, in eV", "methods_and_checks": ["A threshold is the least energy that an electron has to bring for the parts at rest, with no barrier or resonance calculated, and a negative one means that the step gives out energy. Single points in PySCF, in a triple-zeta basis with diffuse functions (quadruple zeta for CCSD(T)), on ωB97X-D3(BJ) structures, with a shared spin–orbit shift and, unless the value is vertical, zero-point energy. A member may never have been made. Each ion has the lowest form that any start reached. Other isomers weren't searched for, and may lie lower. Thresholds of attachment aren't checked against measurements."], "members": [{"member": "e⁻ + SeI → Se + I⁻", "ωB97M-V": -1.06, "PBE0-D3(BJ)": -0.84, "r²SCAN-D4": -0.85, "B2GP-PLYP-D3(BJ)": -0.98, "CCSD(T)": -1.06}, {"member": "e⁻ + SeI2 → SeI + I⁻", "ωB97M-V": -1.53, "PBE0-D3(BJ)": -1.4, "r²SCAN-D4": -1.49, "B2GP-PLYP-D3(BJ)": -1.41, "CCSD(T)": -1.48}, {"member": "e⁻ + SeI3 → SeI2 + I⁻", "ωB97M-V": -2.77, "PBE0-D3(BJ)": -2.38, "r²SCAN-D4": -2.29, "B2GP-PLYP-D3(BJ)": -2.52, "CCSD(T)": -2.72}, {"member": "e⁻ + SeI4 → SeI3 + I⁻", "ωB97M-V": -2.49, "PBE0-D3(BJ)": -2.3, "r²SCAN-D4": -2.42, "B2GP-PLYP-D3(BJ)": -2.21, "CCSD(T)": -2.39}], "agreement": {"margin": 0.05, "all methods": {"on_each_member's_sign": {"agree": 4, "disagree": 0}, "on_each_pair's_order": {"agree": 5, "disagree": 1}}, "PBE0-D3(BJ) against ωB97M-V": {"on_each_member's_sign": {"agree": 4, "disagree": 0}, "on_each_pair's_order": {"agree": 6, "disagree": 0}, "mean_difference": 0.233, "mean_absolute_difference_as_percent_of_the_mean_size": 11.8, "mean_absolute_difference_in_changes_between_members_as_percent_of_their_mean_size": 13.3}, "r²SCAN-D4 against ωB97M-V": {"on_each_member's_sign": {"agree": 4, "disagree": 0}, "on_each_pair's_order": {"agree": 5, "disagree": 1}, "mean_difference": 0.2, "mean_absolute_difference_as_percent_of_the_mean_size": 10.2, "mean_absolute_difference_in_changes_between_members_as_percent_of_their_mean_size": 24.0}, "B2GP-PLYP-D3(BJ) against ωB97M-V": {"on_each_member's_sign": {"agree": 4, "disagree": 0}, "on_each_pair's_order": {"agree": 6, "disagree": 0}, "mean_difference": 0.183, "mean_absolute_difference_as_percent_of_the_mean_size": 9.3, "mean_absolute_difference_in_changes_between_members_as_percent_of_their_mean_size": 12.0}, "CCSD(T) against ωB97M-V": {"on_each_member's_sign": {"agree": 4, "disagree": 0}, "on_each_pair's_order": {"agree": 6, "disagree": 0}, "mean_difference": 0.05, "mean_absolute_difference_as_percent_of_the_mean_size": 2.5, "mean_absolute_difference_in_changes_between_members_as_percent_of_their_mean_size": 4.9}}}, {"quantity": "the threshold at 0 K of dissociative ionisation, in eV", "methods_and_checks": ["A threshold is the least energy that an electron has to bring for the parts at rest, with no barrier or resonance calculated, and a negative one means that the step gives out energy. Single points in PySCF, in a triple-zeta basis with diffuse functions (quadruple zeta for CCSD(T)), on ωB97X-D3(BJ) structures, with a shared spin–orbit shift and, unless the value is vertical, zero-point energy. A member may never have been made. Each ion has the lowest form that any start reached. Other isomers weren't searched for, and may lie lower. The check that follows covers only the members that are marked as within it. On 16 measured thresholds of dissociative ionisation (of halomethanes, three hydrides and three carbonyls), ωB97M-V is off by a mean of 0.25 eV (2.1%), which passes the limit of 3% that was set beforehand, as do its trends."], "members": [{"member": "e⁻ + SeI → Se⁺ + I + 2 e⁻", "ωB97M-V": 11.58, "PBE0-D3(BJ)": 11.85, "r²SCAN-D4": 11.93, "B2GP-PLYP-D3(BJ)": 11.56, "CCSD(T)": 11.47}, {"member": "e⁻ + SeI2 → SeI⁺ + I + 2 e⁻", "ωB97M-V": 10.24, "PBE0-D3(BJ)": 10.3, "r²SCAN-D4": 10.19, "B2GP-PLYP-D3(BJ)": 10.21, "CCSD(T)": 10.23}, {"member": "e⁻ + SeI3 → SeI2⁺ + I + 2 e⁻", "ωB97M-V": 8.72, "PBE0-D3(BJ)": 8.95, "r²SCAN-D4": 8.98, "B2GP-PLYP-D3(BJ)": 8.81, "CCSD(T)": 8.74}, {"member": "e⁻ + SeI4 → SeI3⁺ + I + 2 e⁻", "ωB97M-V": 7.95, "PBE0-D3(BJ)": 8.32, "r²SCAN-D4": 8.36, "B2GP-PLYP-D3(BJ)": 8.23, "CCSD(T)": 8.05}], "agreement": {"margin": 0.05, "all methods": {"on_each_member's_sign": {"agree": 4, "disagree": 0}, "on_each_pair's_order": {"agree": 6, "disagree": 0}}, "PBE0-D3(BJ) against ωB97M-V": {"on_each_member's_sign": {"agree": 4, "disagree": 0}, "on_each_pair's_order": {"agree": 6, "disagree": 0}, "mean_difference": 0.232, "mean_absolute_difference_as_percent_of_the_mean_size": 2.4, "mean_absolute_difference_in_changes_between_members_as_percent_of_their_mean_size": 7.8}, "r²SCAN-D4 against ωB97M-V": {"on_each_member's_sign": {"agree": 4, "disagree": 0}, "on_each_pair's_order": {"agree": 6, "disagree": 0}, "mean_difference": 0.242, "mean_absolute_difference_as_percent_of_the_mean_size": 2.8, "mean_absolute_difference_in_changes_between_members_as_percent_of_their_mean_size": 11.8}, "B2GP-PLYP-D3(BJ) against ωB97M-V": {"on_each_member's_sign": {"agree": 4, "disagree": 0}, "on_each_pair's_order": {"agree": 6, "disagree": 0}, "mean_difference": 0.08, "mean_absolute_difference_as_percent_of_the_mean_size": 1.1, "mean_absolute_difference_in_changes_between_members_as_percent_of_their_mean_size": 8.4}, "CCSD(T) against ωB97M-V": {"on_each_member's_sign": {"agree": 4, "disagree": 0}, "on_each_pair's_order": {"agree": 6, "disagree": 0}, "mean_difference": 0.0, "mean_absolute_difference_as_percent_of_the_mean_size": 0.6, "mean_absolute_difference_in_changes_between_members_as_percent_of_their_mean_size": 5.3}}}, {"quantity": "the threshold at 0 K of dissociative attachment, with the electron on what remains, in eV", "methods_and_checks": ["A threshold is the least energy that an electron has to bring for the parts at rest, with no barrier or resonance calculated, and a negative one means that the step gives out energy. Single points in PySCF, in a triple-zeta basis with diffuse functions (quadruple zeta for CCSD(T)), on ωB97X-D3(BJ) structures, with a shared spin–orbit shift and, unless the value is vertical, zero-point energy. A member may never have been made. Each ion has the lowest form that any start reached. Other isomers weren't searched for, and may lie lower. Thresholds of attachment aren't checked against measurements."], "members": [{"member": "e⁻ + SeI → Se⁻ + I", "ωB97M-V": -0.12, "PBE0-D3(BJ)": 0.13, "r²SCAN-D4": 0.1, "B2GP-PLYP-D3(BJ)": 0.0, "CCSD(T)": -0.07}, {"member": "e⁻ + SeI2 → SeI⁻ + I", "ωB97M-V": -1.04, "PBE0-D3(BJ)": -0.8, "r²SCAN-D4": -0.84, "B2GP-PLYP-D3(BJ)": -0.89, "CCSD(T)": -1.01}, {"member": "e⁻ + SeI3 → SeI2⁻ + I", "ωB97M-V": -2.28, "PBE0-D3(BJ)": -1.97, "r²SCAN-D4": -1.98, "B2GP-PLYP-D3(BJ)": -2.08, "CCSD(T)": -2.2}, {"member": "e⁻ + SeI4 → SeI3⁻ + I", "ωB97M-V": -3.39, "PBE0-D3(BJ)": -3.01, "r²SCAN-D4": -3.05, "B2GP-PLYP-D3(BJ)": -3.07, "CCSD(T)": -3.26}], "agreement": {"margin": 0.05, "all methods": {"on_each_member's_sign": {"agree": 3, "disagree": 1}, "on_each_pair's_order": {"agree": 6, "disagree": 0}}, "PBE0-D3(BJ) against ωB97M-V": {"on_each_member's_sign": {"agree": 3, "disagree": 1}, "on_each_pair's_order": {"agree": 6, "disagree": 0}, "mean_difference": 0.295, "mean_absolute_difference_as_percent_of_the_mean_size": 17.3, "mean_absolute_difference_in_changes_between_members_as_percent_of_their_mean_size": 4.3}, "r²SCAN-D4 against ωB97M-V": {"on_each_member's_sign": {"agree": 3, "disagree": 1}, "on_each_pair's_order": {"agree": 6, "disagree": 0}, "mean_difference": 0.265, "mean_absolute_difference_as_percent_of_the_mean_size": 15.5, "mean_absolute_difference_in_changes_between_members_as_percent_of_their_mean_size": 4.5}, "B2GP-PLYP-D3(BJ) against ωB97M-V": {"on_each_member's_sign": {"agree": 3, "disagree": 0, "too_close_to_tell": 1}, "on_each_pair's_order": {"agree": 6, "disagree": 0}, "mean_difference": 0.198, "mean_absolute_difference_as_percent_of_the_mean_size": 11.6, "mean_absolute_difference_in_changes_between_members_as_percent_of_their_mean_size": 5.9}, "CCSD(T) against ωB97M-V": {"on_each_member's_sign": {"agree": 4, "disagree": 0}, "on_each_pair's_order": {"agree": 6, "disagree": 0}, "mean_difference": 0.0725, "mean_absolute_difference_as_percent_of_the_mean_size": 4.2, "mean_absolute_difference_in_changes_between_members_as_percent_of_their_mean_size": 3.0}}}]}